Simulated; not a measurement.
{"formula": "Sr2ZnN2", "space_group": "I4/mmm", "property": "point defect", "of": {"defect": "Zn vacancy"}, "method": {"name": "HSE06 supercell at one k-point, with the atoms held where r²SCAN left them after a search in PBEsol, and corrected for its size", "program": "VASP 6.6.1, with our DFT code for the band gap and the permittivities, and pydefect 0.10.1 for the correction", "known_error": "This sort of defect wasn't checked systematically, but donors' levels deeper than 0.1 eV were 0.3 eV from measured ones on average, and anion vacancies' 0.5 eV."}, "notes": ["Each charge's spin was chosen at a k-point that splits degenerate levels, and in PBEsol unless another came close there, so a higher one may be the true one. Only the nearest neighbours are listed, so longer bonds may be left out.", "The remaining notes are on the crystal's structure and ground state.", "The gap in r²SCAN is typically 20 to 30% too narrow, by our tests."], "caution": "Some of these results are doubtful; see the notes after them.", "structure": {"cell": {"a": 3.853, "c": 12.773}, "sites": [["Sr", "4e", 0, 0, 0.3415], ["Zn", "2a", 0, 0, 0], ["N", "4e", 0, 0, 0.1425]], "relaxed_in": "r²SCAN", "starting_structure": "a measured one from the Crystallography Open Database"}, "values": {"host_band_gap_eV": 1.67, "stable_charges": [3, 2, 1, 0], "further_charges_may_be_stable": true, "transition_levels": [{"charges": "+3/+2", "above_valence_band_eV": 0.27, "below_conduction_band_eV": 1.41}, {"charges": "+2/+1", "above_valence_band_eV": 0.91, "below_conduction_band_eV": 0.77}, {"charges": "+1/0", "above_valence_band_eV": null, "below_conduction_band_eV": null}]}, "ground_state": {"method": "r²SCAN", "program": "our DFT code", "energy_above_hull_meV_per_atom": 0, "magnetic_order": "none"}, "notes_on_the_results": {"notes": ["Charges from +4 to −2 were calculated, in a supercell of 60 atoms whose images lie 10.9 Å apart. There, at one mean-value k-point, away from Γ, VASP relaxed 33 defect structures with PBEsol, and then, with r²SCAN, the best at each charge that the defect held. A relaxation stops, often at its first step in the second functional, once it is predicted to gain under 4 meV more in the first or 8 meV in the second, and that gain is counted. One that runs out of steps may have up to 50 meV left. The size correction (after Kumagai and Oba) uses a static permittivity of 15.4.", "VASP then ran HSE06 on seven of the defect's structures and on the perfect cell, with the atoms held. Those are the states that were stable in r²SCAN or might become so, and the hybrid hasn't tested any other charge. The valence-band top is the perfect cell's highest level, moved by r²SCAN's step from its k-point to the true top, and the gap of 1.7 eV is HSE06's by our DFT code.", "As the Fermi level rises through the gap, the defect's charge goes from +3 to +2, then +1, then 0. (+3/+2) lies 0.27 eV above the valence-band top and 1.41 eV below the conduction-band bottom. (+2/+1) lies 0.91 eV above the valence-band top and 0.77 eV below the conduction-band bottom. (+1/0) isn't settled: at a charge of 0, a further electron may well be held like the one before it, but this method can't show by how much. It isn't known whether the defect can turn negative.", "Counting from the valence-band top, the study from r²SCAN's energies, in the same gap, has (+3/+2) at 0.24 eV; (+2/+1) at 0.91 eV; (+1/−2) unsettled at 1.58 eV.", "At a charge of +1, with one unpaired electron and 75% of the atoms' spin on two N, one N atom nearby moves 2.6 Å, into the empty site, and then has 1 N at 1.26 Å. At a charge of +2, with two unpaired electrons and 84% of the atoms' spin on two N, one N atom nearby moves 2.5 Å, into the empty site, and then has 1 N at 1.27 Å. At a charge of +3, with one unpaired electron and 90% of the atoms' spin on two N, one N atom nearby moves 2.2 Å, into the empty site, and then has 1 N at 1.19 Å.", "At a charge of +3, HSE06 leaves a force of 1.2 eV/Å, net of any in the perfect cell, on an atom, so that state might gain up to some tenths of an eV by relaxing.", "At a charge of 0 or above, the vacancy's holes can bond the anions around it in many ways. So further starting structures brought those anions together, or moved one towards the empty site. The most promising new structures, if any, were also relaxed in r²SCAN, and count where it finds them clearly lower. A still lower one isn't ruled out. That near the valence-band top, and at so high a charge, (+3/+2) may not lie in the gap at all, given the error of the correction for the cell's size.", "These further numbers aren't settled. By HSE06's own states, at +4, +3, +2, +1, 0, −1 and −2, (+1/0) lies 0.14 eV inside the conduction band."]}, "run_times": {"this_property": ["Our DFT code, r²SCAN single point (5 atoms, 100 k-points): 5 s on 4 vCPUs (AMD EPYC).", "Our DFT code, HSE06 single point with band energies (5 atoms, 147 k-points, bands at 3 k-points): 39 s on 16 vCPUs (AMD EPYC).", "Our DFT code, r²SCAN single point with band energies (5 atoms, 243 k-points, bands at 4 k-points): 7 s on 4 vCPUs (AMD EPYC).", "Our DFT code, r²SCAN DFPT Γ-point phonons, permittivity and Born charges with their ground state (5 atoms, 243 k-points, further k-points of its own for the field's response): 18 s on 16 vCPUs (AMD EPYC).", "pydefect, finite-size charge corrections, 40 runs: 2 to 3 s each on 4 vCPUs, summing to 95 s.", "Its runs, timed or not, include those on the perfect crystal, and the semilocal search for the defect's structures."]}}